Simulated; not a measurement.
{"formula": "HfTaFe2", "space_group": "P4/mmm", "property": "Bader charges", "method": {"name": "r²SCAN, with Bader's analysis of the density", "program": "our DFT code", "known_error": "In our tests on over 100 crystals, our DFT code's and VASP's mean charges of an element differed by 0.01 e in the median, and by about 0.3 e at most, in perchlorates, where our DFT code's match a calculation with all the electrons."}, "notes": ["A Bader charge is not an oxidation state: in a salt it's usually smaller, and in an alloy it also counts how the atoms share the space.", "Our own script averages the atoms' charges, and gives any maximum of the density on a bond between two like atoms of a non-metal or metalloid to those atoms.", "Electrons between the atoms, as in an electride, count as an atom's unless the density has a maximum there.", "The values leave out spin–orbit coupling.", "The remaining notes are on the crystal's structure and ground state.", "r²SCAN puts the magnetic metals Cr, Fe and Co too low in energy beside many of their compounds, so one that has been made can seem unstable, most of all where that element is among its competing phases.", "r²SCAN can give a metal moments that are too large, or that the real one lacks, and can choose the wrong order."], "caution": "The crystal's structure or ground state is in some doubt; see the notes after the results.", "values": {"mean_charges_e": {"Hf": 1.25, "Ta": 0.82, "Fe": -1.04}, "mean_basin_volumes_Å3": {"Hf": 13.9, "Ta": 14.8, "Fe": 15.4}}, "structure": {"cell": {"a": 3.08, "c": 6.284}, "sites": [["Hf", "1a", 0, 0, 0], ["Ta", "1b", 0, 0, 0.5], ["Fe", "2h", 0.5, 0.5, 0.2638]], "relaxed_in": "r²SCAN", "starting_structure": "a calculated one from the Alexandria database"}, "ground_state": {"method": "r²SCAN", "program": "our DFT code", "energy_above_hull_meV_per_atom": 103, "magnetic_order": "antiferromagnetic"}, "notes_on_the_results": {"notes": ["The remaining notes are on the crystal's structure and ground state.", "In its magnetic order, a distortion strains the crystal by up to 1.1%, which is averaged out in the structure that is given."]}, "run_times": {"this_property": ["Our DFT code, r²SCAN single point with Bader charges (8 atoms, 1,792 k-points, spin-polarised): 86 s on 16 vCPUs (AMD EPYC)."]}}